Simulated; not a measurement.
{"formula": "DyH2Br", "space_group": "R-3m", "property": "band gap", "method": {"name": "HSE06, without phonons or spin–orbit coupling", "program": "our DFT code", "known_error": "In our tests on six semiconductors with 4f electrons in the core, HSE06's gap was narrower than the measured one, mostly an edge of absorption, by 0.35 eV on average and by up to 0.6."}, "notes": ["HSE06's band edges were sought on its k-mesh, at points where the ground state's bands lie at or near their edges, and where its own levels pointed to a narrower gap. So a place that symmetry doesn't fix is usually taken from those bands, and is only rough.", "Real 4f levels can lie within the gap, and absorb light below it.", "Coordinates of k are in the reciprocal axes of the conventional cell.", "The remaining notes are on the crystal's structure and ground state.", "Dy is calculated as trivalent, with its 4f electrons held in the core, so their moment and levels are left out. Its PAW file is pslibrary's, regenerated with an added f projector that was set by agreement with VASP."], "values": {"band_gap_eV": 2.39, "gap_type": "indirect", "valence_top_at": "Γ", "conduction_bottom_at": "near k = (0.1, 0.1, 0)", "least_direct_gap_eV": 2.71, "least_direct_gap_at": "Γ"}, "structure": {"cell": {"a": 3.729, "c": 30.749}, "sites": [["Dy", "6c", 0, 0, 0.1149], ["H", "6c", 0, 0, 0.1866], ["H", "6c", 0, 0, 0.4546], ["Br", "6c", 0, 0, 0.2813]], "relaxed_in": "r²SCAN+rVV10", "starting_structure": "a calculated one, made by putting other elements into a structure from the Materials Project or the Crystallography Open Database and relaxing it with the learned potential PET-OMat"}, "ground_state": {"method": "r²SCAN+rVV10", "program": "our DFT code", "energy_above_hull_meV_per_atom": 0, "band_gap_eV": 1.99, "magnetic_order_without_4f_moments": "none"}, "run_times": {"this_property": ["Our DFT code, HSE06 single point with band energies (8 atoms, 100 k-points, bands at 2 k-points): 47 s on 16 vCPUs (Intel Xeon)."]}}